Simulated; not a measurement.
{"material": "amorphous Sb₄₉Te₅₁", "nominal_atomic_percent": {"Sb": 49.0, "Te": 51.0}, "how_its_cells_were_made": "A learned potential (a NEP) cooled 6 melts of about 100 atoms (starting temperature 1200 K) at 0.7 to 6.3 K/ps, under 0.3 GPa, and another, PET-MAD, annealed them. VASP, in r²SCAN+rVV10 without spin, then relaxed each glass's atoms and volume at 0 K. The melts were cooled under a load, which was chosen to bring six trial glasses near their measured densities. So fast a quench leaves more disorder than a real glass has, and the composition may really crystallise or unmix.", "cell": "Number 1 of 6. One cell's values scatter about the glass's.", "atoms_in_the_cell": {"Sb": 48, "Te": 50}, "structure": {"method": "A learned potential's quench, last relaxed in r²SCAN+rVV10 by our DFT code.", "cubic_cell_side_angstrom": 15.096, "positions_angstrom": {"Sb": [[1.82, 1.67, 10.28], [0.43, 9.99, 11.02], [13.38, 3.67, 5.71], [11.05, 4.14, 13.02], [9.04, 12.39, 8.26], [6.71, 11.59, 3.97], [14.67, 1.97, 13.65], [0.87, 5.85, 2.56], [13.27, 14.36, 5.49], [7.62, 9.26, 6.65], [0.92, 15.01, 4.43], [4.3, 11.51, 13.18], [9.17, 11.66, 12.92], [4.96, 13.75, 4.82], [2.49, 2.76, 0.52], [4.74, 9.17, 14.83], [12.73, 9.6, 7.7], [9.6, 3.63, 9.19], [8.03, 1.46, 5.0], [7.9, 8.18, 15.0], [14.32, 3.43, 9.44], [12.59, 3.91, 2.13], [2.64, 3.98, 11.92], [4.21, 7.85, 3.38], [2.43, 13.29, 8.03], [9.94, 5.22, 2.44], [3.41, 1.62, 3.02], [7.0, 5.89, 11.28], [3.58, 7.02, 7.4], [8.44, 2.95, 13.65], [0.34, 13.07, 13.32], [5.16, 9.92, 10.89], [6.29, 0.55, 0.55], [13.71, 9.27, 14.64], [0.84, 4.06, 7.12], [13.01, 12.09, 14.65], [9.36, 0.01, 11.19], [13.38, 10.47, 3.92], [2.0, 10.02, 0.09], [6.24, 0.47, 8.59], [1.36, 8.1, 13.05], [11.69, 8.65, 1.56], [11.32, 7.45, 6.36], [11.27, 11.88, 5.35], [6.69, 5.11, 5.12], [10.83, 13.12, 2.68], [0.05, 10.33, 6.28], [14.1, 7.81, 9.64]], "Te": [[0.11, 5.28, 11.45], [9.76, 9.28, 4.66], [13.96, 5.75, 0.5], [3.63, 3.71, 9.31], [9.79, 6.01, 10.83], [4.51, 1.92, 13.85], [2.66, 10.24, 9.32], [12.79, 1.26, 7.4], [12.98, 6.56, 4.28], [0.63, 6.96, 7.26], [11.7, 11.12, 11.38], [11.41, 2.18, 10.94], [9.6, 10.47, 0.8], [4.03, 9.33, 5.82], [1.17, 8.77, 2.5], [8.02, 13.72, 2.74], [3.95, 7.56, 12.02], [4.13, 14.28, 1.71], [7.07, 7.09, 3.17], [10.19, 14.27, 13.72], [10.37, 6.67, 14.97], [8.97, 0.58, 7.73], [14.27, 12.54, 2.17], [11.51, 0.61, 3.6], [9.07, 2.74, 1.38], [12.34, 8.37, 12.37], [3.18, 5.52, 0.94], [5.69, 12.9, 7.49], [11.31, 13.52, 9.73], [3.48, 5.44, 5.05], [7.48, 12.71, 10.65], [1.94, 0.86, 6.87], [9.42, 3.95, 5.25], [6.54, 12.91, 14.06], [7.21, 6.6, 7.53], [2.45, 12.45, 4.89], [4.67, 10.72, 2.2], [7.82, 8.86, 12.26], [0.65, 15.09, 0.23], [5.62, 2.14, 6.4], [6.09, 2.66, 2.63], [12.08, 2.05, 14.96], [14.11, 15.02, 11.72], [14.63, 12.6, 7.93], [9.3, 9.56, 8.89], [7.15, 3.01, 10.7], [12.3, 5.06, 8.26], [0.2, 2.83, 3.46], [6.84, 5.28, 14.07], [3.27, 14.42, 10.68]]}}, "density": {"method": "The volume that VASP's r²SCAN+rVV10 gave after the learned potential's quench.", "known_error": "It was about 4% under the measured density in 32 chalcogenide glasses and films.", "g_per_cm3": 5.9}, "thermal_conductivity": {"method": "Calculated by the harmonic theory of Allen and Feldman, in r²SCAN+rVV10 without spin, by our plane-wave PAW DFT code. That relaxed the cell's atoms again at its volume, to 0.003 eV/Å, and found its force constants by perturbation theory, at 300 eV and Γ. They were interpolated to 4×4×4 wavevectors, with the long-ranged forces of the Born charges. A mode's diffusivity sums its couplings to the others by the heat flux, and we gave that sum's delta function a Gaussian's standard deviation of 0.27 meV, which is four spacings of the lower half of the modes. The modes have Bose–Einstein statistics, and the structure is frozen at every temperature. Anharmonicity, the long free paths of sound waves, any electrons' heat and a film's interfaces are left out.", "known_error": "It usually reads low, and it failed its check on changes. For about 35 chalcogenide glasses and films at room temperature, it gave a median of about 0.75 of the measured value, and 0.6 to 1.15 for eight in ten. Most bulk selenides read about 0.7, as did Ge₂Sb₂Te₅, the best-measured film, while one laboratory's films and two Te-rich glasses mostly read high. It followed the changes among bulk Ge–Ga–Se glasses, but among like tellurides it did worse than assuming none. Other temperatures are unchecked, and many such glasses soften or crystallise below 600 K.", "cautions": ["Some of these results are doubtful; see the notes after them."], "at_300_k_w_per_m_k": 0.163, "along_x_y_and_z_at_300_k_w_per_m_k": [0.156, 0.179, 0.155], "by_temperature_w_per_m_k": {"100 K": 0.152, "150 K": 0.159, "200 K": 0.161, "250 K": 0.163, "300 K": 0.163, "400 K": 0.164, "500 K": 0.164, "600 K": 0.165}, "notes_on_the_results": {"cautions": ["In this cell, some interpolated modes away from Γ are imaginary, and are left out."]}}, "dielectric_response": {"method": "Perturbation theory in r²SCAN+rVV10 by our DFT code, on one shifted k-point, with the ions' part from the harmonic modes at Γ. One soft mode can dominate that part in a cell.", "known_error": "These weren't checked against measurements, and defect levels in a quenched cell's gap can inflate them. In 99 chalcogenide cells the electronic constant was a median 6% above that of a method in VASP, and the static one 9%. In this cell, the program warned that the k-points may be too few for this response.", "electronic_dielectric_constant": 23.8, "static_dielectric_constant": 146.0, "mean_born_charges_e": {"Sb": 2.54, "Te": -2.44}}, "notes_on_the_results": {"remarks": ["4 of the 6 melts showed Bragg peaks at first, and ended amorphous only when cooled again, faster."]}, "run_times": ["r²SCAN+rVV10 relaxation, perturbation theory with a field and Allen–Feldman sums in our DFT code (98 atoms): 3,703 s on 16 vCPUs (AMD EPYC)."]}